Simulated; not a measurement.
{"formula": "GeRuTe", "space_group": "P2_1/c", "property": "Bader charges", "method": {"name": "r²SCAN, with Bader's analysis of the density", "program": "our DFT code", "known_error": "In our tests on over 100 crystals, our DFT code's and VASP's mean charges of an element differed by 0.01 e in the median, and by about 0.3 e at most, in perchlorates, where our DFT code's match a calculation with all the electrons."}, "notes": ["A Bader charge is not an oxidation state: in a salt it's usually smaller, and in an alloy it also counts how the atoms share the space.", "Our own script averages the atoms' charges, and gives any maximum of the density on a bond between two like atoms of a non-metal or metalloid to those atoms.", "The values leave out spin–orbit coupling."], "caution": "The crystal's structure or ground state is in some doubt; see the notes after the results.", "structure": {"cell": {"a": 6.218, "b": 6.501, "c": 6.538, "beta": 118.25}, "sites": [["Ge", "4e", 0.148, 0.1611, 0.2948], ["Ru", "4e", 0.2465, 0.0013, 0.9922], ["Te", "4e", 0.3361, 0.6213, 0.1601]], "relaxed_in": "r²SCAN", "starting_structure": "a calculated one from the Alexandria database"}, "values": {"mean_charges_e": {"Ge": 0.26, "Ru": -0.22, "Te": -0.04}, "mean_basin_volumes_Å3": {"Ge": 16.8, "Ru": 17.3, "Te": 24.1}}, "ground_state": {"method": "r²SCAN", "program": "our DFT code", "energy_above_hull_meV_per_atom": 71, "magnetic_order": "none"}, "notes_on_the_results": {"notes": ["The remaining notes are on the crystal's structure and ground state.", "In r²SCAN, a gap as narrow as this crystal's is often half the real one, or less."]}, "run_times": {"this_property": ["Our DFT code, r²SCAN single point with Bader charges (12 atoms, 180 k-points): 48 s on 4 vCPUs (AMD EPYC)."]}}